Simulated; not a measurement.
{"formula": "Li2CO3", "space_group": "C2/c", "property": "relaxed structure and ground state", "method": {"name": "revPBE", "program": "dft", "in_general": "The crystal is relaxed with density functional theory in a plane-wave PAW code, using revPBE, a GGA functional, with spin. DFT starts from a learned potential's guess (PET-MAD or PET-OMat) where that lies near the starting structure, and from the starting structure too where the guess goes far. A few collinear magnetic orders are tried wherever a moment survives, and the relaxation keeps the starting symmetry unless such an order lowers it. All this is at 0 K, for perfectly ordered crystals, without zero-point energy, spin–orbit coupling, a Hubbard U or long-range dispersion forces."}, "values": {"volume_Å3_per_atom": 10.66, "density_g_per_cm3": 1.92, "formation_energy_eV_per_atom": -1.808, "band_gap_eV": 5.2, "least_direct_gap_eV": 5.35, "magnetic_order": "none"}, "structure": {"cell": {"a": 8.441, "b": 5.062, "c": 6.561, "beta": 114.14}, "sites": [["Li", "8f", 0.1999, 0.0484, 0.3413], ["C", "4e", 0, 0.5638, 0.25], ["O", "4e", 0, 0.818, 0.25], ["O", "8f", 0.1468, 0.4348, 0.3158]], "relaxed_in": "revPBE", "starting_structure": "a measured one from the Crystallography Open Database", "before_relaxation": {"space_group": "C2/c", "cell": {"a": 8.353, "b": 4.974, "c": 6.189, "beta": 114.68}, "sites": [["Li", "8f", 0.1955, 0.0557, 0.3312], ["C", "4e", 0, 0.5676, 0.25], ["O", "4e", 0, 0.8231, 0.25], ["O", "8f", 0.1468, 0.4366, 0.3136]]}}, "measured": ["Measured at an unlisted temperature: a = 8.353 Å, b = 4.974 Å, c = 6.189 Å and β = 114.68° (Idemoto et al., Journal of Physics and Chemistry of Solids, 1998; COD 9009642). The relaxed volume is 9.5% larger. In the measured cell, the relaxed fractional coordinates put every atom within 0.07 Å of its measured place."], "notes_on_the_results": {"notes": ["Relaxed Li₂CO₃: space group C2/c, 12 atoms in the primitive cell, 10.66 Å³ per atom, 1.92 g/cm³", "Neighbours: Li has 4 O at 1.93 to 2.09 Å [LiO₄ tetrahedron, angles 94 to 116°]. C has 3 O (1 at 1.29 and 2 at 1.31 Å). O1 has 1 C at 1.29 Å and 2 Li at 1.93 Å. O2 has 1 C at 1.31 Å and 3 Li (1 at 2.00, 1 at 2.04 and 1 at 2.09 Å). The shortest Li–Li distance is 2.79 Å.", "Formation energy: −1.808 eV per atom, from bcc Li (space group Im-3m), graphite (space group P6_3/mmc) and O₂ molecules.", "Magnetism: no moments survive from a start with parallel spins.", "Band gap (revPBE): 5.20 eV, indirect, from a point near k = (1, 0.27, 0) to a point near k = (0.35, 0, −0.13). The least direct gap is 5.35 eV, at a point near k = (0.45, 0, −0.22). Here k is in the reciprocal axes of the conventional cell."]}, "run_times": {"this_calculation": ["revPBE single point, 2 runs (12 atoms): 3 s (72 k-points, spin-polarised) and 3 s (320 k-points) on 4 vCPUs (AMD EPYC).", "revPBE relaxation, 2 runs (12 atoms): 3 s (75 k-points, 2 steps) and 12 s (72 k-points, 10 steps) on 4 vCPUs (AMD EPYC).", "revPBE single point with band energies, 2 runs (12 atoms, 75 k-points): 2 s (bands at 27 k-points) and 5 s (bands at 138 k-points) on 4 vCPUs (AMD EPYC).", "Together these used 1.9 vCPU-minutes."]}}